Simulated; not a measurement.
{"formula": "Cu2ZnGeSe4", "space_group": "I-4", "property": "band gap", "method": {"name": "HSE06, without phonons or spin–orbit coupling, but for the values that name the coupling", "program": "dft", "known_error": "In our tests on 80 compounds of Cu or Ag, HSE06 missed the measured gap by 0.35 eV on average, and was usually too narrow."}, "notes": ["The change that spin–orbit coupling makes to the gap is from HSE06 made self-consistent with it."], "structure": {"cell": {"a": 5.599, "c": 11.109}, "sites": [["Cu", "2a", 0, 0, 0], ["Cu", "2c", 0, 0.5, 0.25], ["Zn", "2b", 0, 0, 0.5], ["Ge", "2d", 0, 0.5, 0.75], ["Se", "8g", 0.2462, 0.2452, 0.1256]], "relaxed_in": "r²SCAN", "starting_structure": "a calculated one from the Open Quantum Materials Database"}, "values": {"band_gap_eV": 1.05, "gap_type": "direct", "valence_top_at": "Γ", "conduction_bottom_at": "Γ", "least_direct_gap_eV": 1.05, "band_gap_with_spin_orbit_eV": 0.98, "least_direct_gap_with_spin_orbit_eV": 0.98}, "measured": ["Measured: band gap 1.38 eV (powder, diffuse reflectance)."], "ground_state": {"method": "r²SCAN", "program": "dft", "energy_above_hull_meV_per_atom": 3, "band_gap_eV": 0.31, "magnetic_order": "none"}, "run_times": {"this_property": ["HSE06 single point with band energies (8 atoms, 5×5×5 k-mesh, bands at 1 k-point): 38 s on 16 vCPUs (AMD EPYC).", "r²SCAN+SOC single point with band energies (8 atoms, 75 k-points, with a search for the band edges over many further k-points): 12 s on 16 vCPUs (AMD EPYC).", "HSE06+SOC single point (8 atoms, 5×5×5 k-mesh): 3.0 min on 16 vCPUs (AMD EPYC).", "HSE06+SOC single point with band energies (8 atoms, 5×5×5 k-mesh, bands at 3 k-points): 4.1 min on 32 vCPUs (AMD EPYC).", "Together these used 3.2 vCPU-hours."]}}